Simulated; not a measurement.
{"formula": "Y2SiO5", "space_group": "C2/c", "property": "the electronic permittivity and Born charges in a chosen functional, on the same structure", "method": {"name": "the electrons' response, starting from the crystal as relaxed in r²SCAN", "program": "our DFT code", "settings": {"functional": "hse06"}, "run_in": "HSE06", "as_run": ["Our DFT code calculated the response to a field by perturbation theory in HSE06, on the structure from r²SCAN."], "by_quantity": ["birefringence: HSE06, on the structure from r²SCAN, of the electrons alone, at long wavelengths; in size", "electronic permittivity: HSE06, on the structure from r²SCAN", "refractive index: HSE06, on the structure from r²SCAN, of the electrons alone, at long wavelengths"], "in_general": "Perturbation theory in the chosen functional, with no U, gives the electrons' response to a uniform field, with local fields and exchange and correlation. The structure and magnetic order stay the ground state's, so a difference between functionals is the electrons' alone. Against about 20 crystals' measurements, the mean permittivity in PBEsol was typically 10% high, in r²SCAN 4% high and in HSE06 2% off, more at narrow gaps. Our DFT code, or in a repeat VASP, gives the permittivity and the Born charges, and our own scripts impose the crystal's symmetry and the charges' sum rule, and take square roots for the indices."}, "notes": ["Our DFT code calculated the response to a field by perturbation theory in HSE06, on the structure from r²SCAN."], "values": {"electronic_permittivity_in_HSE06": 3.16, "refractive_index_in_HSE06": 1.779, "birefringence_in_HSE06": 0.023}, "structure": {"cell": {"a": 14.434, "b": 6.736, "c": 10.424, "beta": 122.21}, "sites": [["Y", "8f", 0.0366, 0.2446, 0.4652], ["Y", "8f", 0.1415, 0.1237, 0.8351], ["Si", "8f", 0.1814, 0.4094, 0.3076], ["O", "8f", 0.0179, 0.0955, 0.8976], ["O", "8f", 0.0896, 0.4984, 0.1419], ["O", "8f", 0.1191, 0.2131, 0.3203], ["O", "8f", 0.2037, 0.1465, 0.6752], ["O", "8f", 0.2005, 0.4322, 0.9375]], "relaxed_in": "r²SCAN", "starting_structure": "a measured one from the Crystallography Open Database"}, "notes_on_the_results": {"notes": ["Electronic permittivity ε∞, with the ions held: 3.14 along b, and from 3.14 to 3.22 in the plane of a and c, with a mean of 3.16. Well below the gap and above the vibrations, the mean gives a refractive index of 1.779, and the birefringence is 0.023.", "Born charges in e, as means over directions, with their range over an element's sites: Y +3.68 to +3.71, Si +3.22, O −2.35 to −2.04."]}, "run_times": {"this_calculation": ["Our DFT code, HSE06 single point (32 atoms, 12 k-points): 58 s on 16 vCPUs (AMD EPYC).", "Our DFT code, HSE06 DFPT permittivity and Born charges with their ground state (32 atoms, 12 k-points): 12 min on 32 vCPUs (Intel Xeon).", "Together these used 6.5 vCPU-hours."]}}